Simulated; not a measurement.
{"formula": "AuSb(PO4)2", "space_group": "C2/m", "property": "orbital make-up of the electronic states", "method": {"name": "r²SCAN, with Löwdin's projections of the states", "program": "our DFT code", "known_error": "In our tests on 61 crystals, our DFT code and VASP agreed within 0.05 eV on a centre and 1 point on a share nine times in ten, but another choice of orbitals often changes a share by 10 to 60% of itself, and typically moves a centre by 0.1 eV, or by 0.3 for an early metal's d and 0.7 for a metal's p."}, "notes": ["Our DFT code projects the states on free atoms' orbitals, made orthogonal by Löwdin's method, and our own script averages over energy, so counts and shares are approximate.", "A shell's centre is the mean energy of the middle 80% of its filled states, over all its element's atoms, and its marks are the means around their 10% and 90% points. Its count includes its share of the bonds, so a formally empty shell has one too.", "Energies are from the valence-band top, and states are counted down to −12 eV, or −17 for Sb 5s. A shell may have gaps between its marks, so its centre is a mean and needn't be a level. Weight in a distant band can pull a mark far out, and the centre too.", "The shares of the highest filled and the lowest empty state are means over any states that are degenerate with them. Those within 0.3 eV can differ, since a flatter band nearby can outweigh that state.", "The rest of the states lies in shells that aren't named, such as most elements' outer s, or in no orbital, as between the atoms. Most metals' empty p shells aren't projected on, so their neighbours' counts and shares take in part of that weight.", "These states are calculated without spin–orbit coupling, which would split Au 5d and Sb 5p.", "The remaining notes are on the crystal's structure and ground state.", "In our tests on compounds of Rh, Ir, Pd, Pt or Au with oxygen or a halogen, the gap in r²SCAN was typically 30 to 50% narrower than HSE06's, which may itself be too wide.", "With spin–orbit coupling a gap in r²SCAN is usually too narrow, so it needn't be nearer the real one than the gap without."], "caution": "Some of these results are doubtful; see the notes after them.", "values": {"filled_shells": {"Au 5d": {"electrons_per_atom": 9.6, "centre_eV": -0.79, "lower_mark_eV": -3.6, "upper_mark_eV": -0.1}, "Sb 5s": {"electrons_per_atom": 0.7, "centre_eV": -12.0, "lower_mark_eV": -13.2, "upper_mark_eV": -6.8}, "Sb 5p": {"electrons_per_atom": 1.1, "centre_eV": -8.6, "lower_mark_eV": -10.8, "upper_mark_eV": -4.7}, "P 3p": {"electrons_per_atom": 1.0, "centre_eV": -6.91, "lower_mark_eV": -9.2, "upper_mark_eV": -3.8}, "O 2p": {"electrons_per_atom": 4.9, "centre_eV": -4.61, "lower_mark_eV": -8.6, "upper_mark_eV": -2.4}}, "shares_within_0.3_eV_of_the_valence_band_top_percent": {"Au 5d": 62, "O 2p": 21, "P 3p": 1, "the rest": 15}, "shares_within_0.3_eV_of_the_conduction_band_bottom_percent": {"Sb 5s": 39, "O 2p": 21, "P 3p": 3, "Au 5d": 2, "the rest": 34}, "shares_of_the_highest_filled_state_percent": {"Au 5d": 58, "O 2p": 14, "P 3p": 1, "the rest": 27}, "shares_of_the_lowest_empty_state_percent": {"Sb 5s": 37, "O 2p": 19, "Au 5d": 4, "P 3p": 2, "the rest": 37}}, "structure": {"cell": {"a": 8.319, "b": 5.212, "c": 8.458, "beta": 100.99}, "sites": [["Au", "2a", 0, 0, 0], ["Sb", "2c", 0, 0, 0.5], ["P", "4i", 0.3169, 0, 0.3076], ["O", "4i", 0.2174, 0, 0.4446], ["O", "4i", 0.2245, 0, 0.1393], ["O", "8j", 0.0688, 0.2614, 0.6654]], "relaxed_in": "r²SCAN", "starting_structure": "a calculated one from the Alexandria database"}, "ground_state": {"method": "r²SCAN", "program": "our DFT code", "energy_above_hull_meV_per_atom": 30, "magnetic_order": "none"}, "notes_on_the_results": {"notes": ["What a shell has below the lowest energy that is counted, as in the 2s bands of N, O and F, is left out, so its count can be short. That limit may run through a band here, so the marks and centres of Sb 5p may depend on it."]}, "run_times": {"this_property": ["Our DFT code, r²SCAN single point with density of states (12 atoms, 108 k-points, 1,183-point k-mesh for the density of states): 20 s on 16 vCPUs (AMD EPYC)."]}}